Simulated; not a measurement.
{"formula": "CaLaY2S4", "space_group": "P2/m", "property": "plasma frequency and Fermi velocity", "method": {"name": "r²SCAN", "program": "The DFT code and BoltzTraP2 26.3.1", "known_error": "In our tests on 28 metals, its plasma frequencies missed the measured ones by 13% in the median and were mostly too high, most of all in the magnets Fe and FeSn, at 1.7 and 2.6 times the measured."}, "notes": ["BoltzTraP2 interpolated the bands from 6168 irreducible k-points. The sums over the Fermi surface are at 300 K, without spin–orbit coupling. The plasma frequency is Drude's, unscreened. All electrons are taken to have one mean free path λ, which isn't calculated. Correlations that make electrons heavier are left out."], "structure": {"cell": {"a": 6.941, "b": 3.975, "c": 6.945, "beta": 109.2}, "sites": [["Ca", "1a", 0, 0, 0], ["La", "1e", 0.5, 0.5, 0], ["Y", "1f", 0, 0.5, 0.5], ["Y", "1g", 0.5, 0, 0.5], ["S", "2m", 0.2376, 0, 0.7356], ["S", "2n", 0.2468, 0.5, 0.2599]], "relaxed_in": "r²SCAN", "starting_structure": "a calculated one from the Alexandria database"}, "values": {"plasma_frequency_eV": 4.55, "rms_fermi_velocity_1e5_m_per_s": 6.8, "resistivity_times_mean_free_path_1e-16_ohm_m2": 17.0, "lowest_plasma_frequency_eV": 4.36, "highest_plasma_frequency_eV": 4.86, "resistivity_times_mean_free_path_along_best_axis_1e-16_ohm_m2": 15.4, "resistivity_times_mean_free_path_along_worst_axis_1e-16_ohm_m2": 18.1}, "ground_state": {"method": "r²SCAN", "program": "dft", "energy_above_hull_meV_per_atom": 24, "magnetic_order": "none"}, "notes_on_the_results": {"notes": ["The plasma frequency is 4.86 eV along b, 4.42 at 8° from [10−1] and 4.36 at 8° from [101], with a root mean square of 4.55. On their own k-mesh, these sums have 0.39 states per eV and atom at the Fermi level.", "The resistivity times λ is 15.4 × 10⁻¹⁶ Ω m² along b, 17.8 at 6° from [10−1] and 18.1 at 6° from [101], with a harmonic mean of 17.0."]}, "run_times": {"this_property": ["r²SCAN single point with band energies, 11 runs (8 atoms, 250 k-points): from 9 s (bands at 113 k-points) to 30 s (bands at 2,232 k-points) on 16 vCPUs (AMD EPYC), summing to 3.3 min.", "BoltzTraP2, band interpolation and Boltzmann transport, 4 runs (8 atoms, 4 bands): from 5 s (113 irreducible k-points) to 22 s (2,232 irreducible k-points) on 4 vCPUs (Intel Xeon), summing to 39 s.", "BoltzTraP2, band interpolation and Boltzmann transport (8 atoms, 4 bands, 6,168 irreducible k-points): 86 s on 32 vCPUs (AMD EPYC).", "Together these used 1.7 vCPU-hours."]}}